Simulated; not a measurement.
{"reaction": "RuCp(dmpd) + H2 → Ru(dmpd)H + CpH", "what": "Exchange of Cp in (cyclopentadienyl)(2,4-dimethylpentadienyl)ruthenium with H2, in the gas", "ligands": {"Cp": "cyclopentadienyl", "dmpd": "2,4-dimethylpentadienyl"}, "about": "Each species is calculated as one uncharged molecule in vacuum, in its lowest form found, whatever its form in a real solid, liquid or vapour. Molecules are chosen to fill series, and some have never been made.", "series": ["Exchange of X in Ru(dmpd)X with H2, in the gas"], "method": {"program": "The DFT code, in Gaussian basis sets, with all electrons and scalar relativity (X2C).", "structures": "Shapes, conformers and spins were searched with the learned potential OrbMol-v2. The lowest few of each spin were then relaxed in PBE0-D3(BJ), which also gave the harmonic vibrations. That used x2c-TZVPPall on C and H, and the energies' basis on other atoms.", "energies": "Single points on those structures, each with a search for lower electronic states, in x2c-TZVPPall (quadruple zeta from K on) with added diffuse functions, and with no counterpoise correction. Open shells are unrestricted, and so is a singlet where that lowers it. Each species has the spin that is lowest in ωB97M-V, which is the main method. ωB97M(2) is a double hybrid. Its second-order term can fail badly for a partly filled d shell, above all in the first row.", "CCSD(T)": "On restricted Hartree–Fock orbitals, in x2c-TZVPPall, plus MP2's change on going to x2c-QZVPPall with added diffuse functions. Hf to Hg instead have cc-pwCVTZ-PP and cc-pwCVQZ-PP, with core potentials. The valence is correlated, with any shells just under it, and the rest is frozen. It isn't extrapolated to a complete basis.", "thermal_terms": "An ideal gas at 1 bar, of rigid rotors with PBE0-D3(BJ)'s unscaled harmonic vibrations. The entropy of modes under about 100 cm⁻¹ is damped by Grimme's formula. Only one conformer counts, so entropies and free energies of floppy molecules are rough. All the methods share these terms, and the spin–orbit shift.", "charges_and_bond_orders": "Intrinsic charges and spin populations come from the DFT code's own form of intrinsic atomic orbitals, and bond orders are Wiberg–Mayer indices in similar orbitals.", "spin_orbit_coupling": "Its shift is that of self-consistent two-component PBE0, in a triple-zeta basis with spin–orbit core potentials on heavy atoms. A light degenerate radical has its first-order lowering instead, and a free F, Cl or Br atom has its hydride's shift plus that lowering (an atom's from the DFT code's built-in PBE atom)."}, "check_against_measurements": "This reaction counts as unchecked, as the check had too few cases like it. On 30 measured exchange enthalpies (nearly all the mean, per ligand, of replacing all of a centre's halides, methyls or hydrides with HF or water), ωB97M-V is off by a mean of 5 kJ/mol (11%), and passes the marks that were set beforehand.", "check_of_the_search": "Of 139 random reactions that were searched again, with 2.5 times the effort and other random starts, 0 of 263 species and 2 of 32 saddles came out over 4 kJ/mol lower. The largest fall in a barrier was 41 kJ/mol (13%). The reaction enthalpies moved by a mean of 0.1 kJ/mol (0.04%). That leaves out 1 whose repeat hadn't ended.", "products_less_reactants": {"enthalpy_at_298_K_kJ_per_mol": {"ωB97M-V": 294.2, "PBE0-D3(BJ)": 286.2, "r²SCAN-D4": 283.7, "ωB97M(2)": 328.0, "CCSD(T)": 308.1}, "agreement": "The 5 values agree on its sign. They span 44 kJ/mol, or 15% of ωB97M-V's.", "its_parts_kJ_per_mol": {"ωB97M-V electronic energy": 288.9, "spin–orbit shift": -0.4, "PBE0-D3(BJ) zero-point energy": 10.4, "heating to 298 K": -4.6}, "PBE0-D3(BJ)_entropy_at_298_K_J_per_mol_K": 77, "ωB97M-V_Gibbs_energy_at_1_bar_kJ_per_mol": {"298 K": 271, "500 K": 256, "700 K": 241}, "D3(BJ)_dispersion's_part_of_PBE0's_value_kJ_per_mol": 19.8}, "barrier": {"path": "One step, in the reactant's spin, in which one molecule of the co-reactant binds to the centre, and passes a hydrogen to the leaving ligand's donor atom. No other mechanism was searched, and one may be faster. Oxidative addition followed by reductive elimination, a common path on a centre with d electrons to spare, wasn't searched.", "search": "It's the lowest found in 24 tries with the learned potential OrbMol-v2, refined in PBE0-D3(BJ). Only the potential's own saddle, which lies close by, was followed downhill to both sides.", "check_against_measurements": "This kind of step is unchecked, as the check had no such case. A check on 9 measured activation energies (of β-hydride elimination from alkyls of B, Al and Ga, and of the decay of SiH4, Si2H6 and GeH4) missed its marks, as only 5 gave a saddle in PBE0. With ωB97M-V added for such saddles, 9 of the same cases give one, and ωB97M-V is off by a mean of 10 kJ/mol (6.3%), and most on Si2H6, whose saddle lies under its products. Its changes between like molecules are 83% off, and too few are clear for a verdict.", "notes": ["In enthalpy the saddle lies below the separate products, so parting those takes more than this barrier."], "from_the_separate_reactants_to_the_saddle_without_tunnelling": {"enthalpy_at_298_K_kJ_per_mol": {"ωB97M-V": 196.4, "PBE0-D3(BJ)": 176.5, "r²SCAN-D4": 166.5, "ωB97M(2)": 198.6, "CCSD(T)": 188.9}, "agreement": "The 5 values agree on its sign. They span 32 kJ/mol, or 16% of ωB97M-V's.", "its_parts_kJ_per_mol": {"ωB97M-V electronic energy": 196.7, "spin–orbit shift": -0.1, "PBE0-D3(BJ) zero-point energy": 6.2, "heating to 298 K": -6.4}, "PBE0-D3(BJ)_entropy_at_298_K_J_per_mol_K": -112, "ωB97M-V_Gibbs_energy_at_1_bar_kJ_per_mol": {"298 K": 230, "500 K": 253, "700 K": 277}, "D3(BJ)_dispersion's_part_of_PBE0's_value_kJ_per_mol": -7.6}, "saddle_in_PBE0-D3(BJ)": {"imaginary_wavenumber_cm⁻¹": 911, "breaking": [{"bond": "H–H", "length_Å": 1.356, "order": 0.19}, {"bond": "Ru–C", "length_Å": 2.432, "order": 0.19}], "forming": [{"bond": "C–H", "length_Å": 1.603, "order": 0.34}, {"bond": "Ru–H", "length_Å": 1.617, "order": 0.55}], "moving_hydrogen's_intrinsic_charge_e": 0.07, "centre's_intrinsic_charge_e": 0.63, "atoms_Å": "Ru 0.000 0.000 0.000; C -1.837 1.173 -1.080; C -2.059 0.519 -2.377; C -0.840 0.341 -2.933; C 0.180 0.975 -2.101; C -0.498 1.719 -1.100; H -2.629 1.567 -0.457; H -2.991 0.071 -2.687; H -0.625 -0.225 -3.829; H 1.179 1.192 -2.453; H -0.172 2.617 -0.595; C 1.890 -0.931 0.323; C 2.021 0.430 0.747; C 3.029 1.324 0.088; C 1.107 1.011 1.652; C -0.110 0.413 2.099; C -1.143 1.307 2.721; C -0.379 -0.966 1.886; H 1.837 -1.733 1.043; H 2.471 -1.191 -0.557; H 3.992 1.231 0.598; H 3.183 1.025 -0.949; H 2.733 2.374 0.110; H 1.212 2.078 1.824; H -1.074 2.333 2.358; H -2.145 0.930 2.516; H -1.017 1.323 3.808; H -1.396 -1.280 2.097; H 0.359 -1.723 2.109; H -0.631 -1.304 -0.719; H -1.538 -0.310 -0.549"}}, "rates": {"method": "Transition-state theory for this one path, with no tunnelling or recrossing, for a free precursor molecule in 100 Pa of the co-reactant. It's capped where the step or its reverse would outrun the collisions of hard spheres 5 Å across. Oxidative addition followed by reductive elimination, a common path on a centre with d electrons to spare, wasn't searched. It's the forward rate alone, in the high-pressure limit, so a small molecule at a reactor's pressure can be far slower, and a surface far faster. The rates aren't checked against measurements, and an error of 10 kJ/mol changes one 8-fold at 300 °C. The methods share their entropies, whose error can be tenfold too, and isn't in the spread.", "200 °C": {"log10_of_the_rate_per_s": {"ωB97M-V": -21.7, "PBE0-D3(BJ)": -20.8, "r²SCAN-D4": -20.6, "ωB97M(2)": -25.4, "CCSD(T)": -23.2}, "spread_across_methods_in_powers_of_ten": 4.9, "in_ωB97M-V": {"set_by": "the products' parting", "ΔH_kJ_per_mol": 290, "log10_of_the_prefactor_of_exp(−ΔH/RT)_per_s": 10.3}}, "300 °C": {"log10_of_the_rate_per_s": {"ωB97M-V": -16.1, "PBE0-D3(BJ)": -15.4, "r²SCAN-D4": -15.2, "ωB97M(2)": -19.2, "CCSD(T)": -17.4}, "spread_across_methods_in_powers_of_ten": 4.0, "in_ωB97M-V": {"set_by": "the products' parting", "ΔH_kJ_per_mol": 289, "log10_of_the_prefactor_of_exp(−ΔH/RT)_per_s": 10.2}}, "400 °C": {"log10_of_the_rate_per_s": {"ωB97M-V": -12.2, "PBE0-D3(BJ)": -11.6, "r²SCAN-D4": -11.4, "ωB97M(2)": -14.8, "CCSD(T)": -13.3}, "spread_across_methods_in_powers_of_ten": 3.4, "in_ωB97M-V": {"set_by": "the products' parting", "ΔH_kJ_per_mol": 287, "log10_of_the_prefactor_of_exp(−ΔH/RT)_per_s": 10.0}}}, "species": [{"species": "RuCp(dmpd)", "name": "(cyclopentadienyl)(2,4-dimethylpentadienyl)ruthenium", "formula": "C12H16Ru", "spin": "singlet", "spins_tried": ["singlet", "triplet", "quintet"], "starts_relaxed": {"by the learned potential": 46, "by DFT, until clearly higher": 7}, "in_PBE0-D3(BJ)": {"bonds_to_the_centre": [{"ligand": "Cp", "count": 1, "binds": "by 5 of its 5 possible donor atoms", "distances_Å": {"Ru–C": [2.167, 2.185, 2.187, 2.237, 2.238]}, "sum_of_those_bonds'_orders": 1.51, "ligand's_intrinsic_charge_e": -0.3}, {"ligand": "dmpd", "count": 1, "binds": "by 5 of its 5 possible donor atoms", "distances_Å": {"Ru–C": [2.146, 2.147, 2.151, 2.152, 2.172]}, "sum_of_those_bonds'_orders": 2.1, "ligand's_intrinsic_charge_e": -0.36}], "angles_degrees": {"Cp–Ru–dmpd": [174]}, "centre's_charge_e": {"intrinsic": 0.66, "Bader": 0.68}, "dipole_moment_D": 1.22, "highest_filled_level_eV": -5.73, "orbital_gap_eV": 5.5, "zero_point_energy_kJ_per_mol": 646.4, "entropy_at_298_K_J_per_mol_K": 456, "strongest_harmonic_infrared_bands_[cm⁻¹,km/mol]": [[389, 29], [819, 44], [1054, 25], [3039, 68], [3132, 85]], "atoms_Å": "Ru 0.000 0.000 0.000; C -1.984 0.391 -0.827; C -1.289 -0.542 -1.655; C -0.147 0.135 -2.178; C -0.146 1.465 -1.686; C -1.282 1.623 -0.850; H -2.894 0.193 -0.283; H -1.594 -1.551 -1.878; H 0.590 -0.295 -2.839; H 0.593 2.220 -1.903; H -1.561 2.521 -0.321; C 1.656 -1.367 0.150; C 2.039 -0.095 0.663; C 3.173 0.669 0.043; C 1.272 0.551 1.672; C -0.007 0.139 2.142; C -0.820 1.126 2.928; C -0.563 -1.113 1.753; H 1.445 -2.201 0.802; H 2.164 -1.661 -0.764; H 4.118 0.397 0.524; H 3.265 0.421 -1.015; H 3.042 1.748 0.136; H 1.574 1.561 1.931; H -0.531 2.157 2.717; H -1.881 1.011 2.701; H -0.695 0.949 4.000; H -1.622 -1.228 1.968; H -0.010 -2.035 1.854"}}, {"species": "H2", "name": "hydrogen", "formula": "H2", "smiles": "[H][H]", "spin": "singlet"}, {"species": "Ru(dmpd)H", "name": "(2,4-dimethylpentadienyl)hydridoruthenium", "formula": "C7H12Ru", "spin": "singlet", "spins_tried": ["singlet", "triplet", "quintet"], "starts_relaxed": {"by the learned potential": 38, "by DFT, until clearly higher": 5}, "in_PBE0-D3(BJ)": {"bonds_to_the_centre": [{"ligand": "dmpd", "count": 1, "binds": "by 5 of its 5 possible donor atoms", "distances_Å": {"Ru–C": [2.043, 2.043, 2.119, 2.119, 2.232]}, "sum_of_those_bonds'_orders": 2.68, "ligand's_intrinsic_charge_e": -0.21}, {"ligand": "H", "count": 1, "distances_Å": {"Ru–H": 1.644}, "bond_order": 0.71, "relaxed_force_constant_N_per_m": 206, "ligand's_intrinsic_charge_e": -0.29}], "angles_degrees": {"H–Ru–dmpd": [137]}, "centre's_charge_e": {"intrinsic": 0.51, "Bader": 0.6}, "dipole_moment_D": 2.84, "highest_filled_level_eV": -5.65, "orbital_gap_eV": 4.05, "zero_point_energy_kJ_per_mol": 439.4, "entropy_at_298_K_J_per_mol_K": 390, "strongest_harmonic_infrared_bands_[cm⁻¹,km/mol]": [[1916, 354], [3040, 42], [3106, 53], [3131, 32], [3187, 20]], "atoms_Å": "Ru 0.000 0.000 0.000; C -0.880 0.711 -1.702; C -1.362 1.507 -0.602; C -2.830 1.529 -0.289; C -0.478 2.161 0.292; C 0.907 1.876 0.382; C 1.627 2.254 1.644; C 1.594 1.113 -0.629; H -1.631 0.071 -2.160; H -0.174 1.103 -2.425; H -3.029 1.796 0.750; H -3.339 2.252 -0.934; H -3.280 0.554 -0.490; H -0.928 2.666 1.140; H 2.322 1.465 1.940; H 2.225 3.155 1.477; H 0.943 2.444 2.472; H 2.578 0.754 -0.333; H 1.550 1.384 -1.678; H 0.502 -1.439 -0.616"}}, {"species": "CpH", "name": "cyclopentadiene", "formula": "C5H6", "smiles": "C1=CCC=C1", "spin": "singlet"}], "run_times": ["search over shapes, conformers and spins, with the learned potential OrbMol-v2, 4 runs (2 to 29 atoms): 10 to 229 s each on 4 vCPUs (AMD EPYC, Intel Xeon).", "PBE0-D3(BJ) relaxations and vibrations, in the DFT code (29 atoms): 720 s on 16 vCPUs (AMD EPYC).", "single points in four functionals, with PBE0's charges and bond orders, in the DFT code, 2 runs (29 to 31 atoms): 207 to 412 s each on 16 vCPUs (AMD EPYC).", "PBE0-D3(BJ) relaxations and vibrations, in the DFT code, 2 runs (2 to 11 atoms): 3 to 23 s each on 4 vCPUs (AMD EPYC).", "single points in four functionals, with PBE0's charges and bond orders, in the DFT code, 2 runs (2 to 11 atoms): 10 to 40 s each on 4 vCPUs (AMD EPYC).", "PBE0-D3(BJ) relaxations and vibrations, in the DFT code (20 atoms): 572 s on 8 vCPUs (AMD EPYC).", "single points in four functionals, with PBE0's charges and bond orders, in the DFT code (20 atoms): 525 s on 8 vCPUs (AMD EPYC).", "PBE0 single points without and with spin–orbit coupling, in the DFT code, 2 runs (20 to 29 atoms): 32 to 46 s each on 8 vCPUs (AMD EPYC).", "CCSD(T) in a triple-zeta basis, and MP2 in a quadruple-zeta one, in the DFT code, 2 runs (29 to 31 atoms): 89 to 90 s each on one H200.", "PBE0 single points without and with spin–orbit coupling, in the DFT code, 2 runs (2 to 11 atoms): 3 to 6 s each on 4 vCPUs (AMD EPYC).", "CCSD(T) in a triple-zeta basis, and MP2 in a quadruple-zeta one, in the DFT code (2 atoms): 3 s on 4 vCPUs (AMD EPYC).", "CCSD(T) in a triple-zeta basis, and MP2 in a quadruple-zeta one, in the DFT code (20 atoms): 305 s on 32 vCPUs (AMD EPYC).", "CCSD(T) in a triple-zeta basis, and MP2 in a quadruple-zeta one, in the DFT code (11 atoms): 24 s on 8 vCPUs (AMD EPYC).", "search for the saddle point, with the learned potential OrbMol-v2 (31 atoms): 662 s on 4 vCPUs (AMD EPYC).", "PBE0-D3(BJ) saddle search and vibrations, in the DFT code (31 atoms): 290 s on 16 vCPUs (AMD EPYC).", "PBE0 single points without and with spin–orbit coupling, in the DFT code (31 atoms): 34 s on 16 vCPUs (AMD EPYC)."]}